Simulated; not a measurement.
{"material": "amorphous Nd₂O₃ on 3C-SiC", "family": "amorphous insulators on silicon, germanium and other cubic channels", "design": {"channel": "3C-SiC", "host": "Nd", "guest": null, "share": 0.4, "nitrogen": 0}, "what": "one periodic stack of partly crystallised Nd₂O₃ and 3C-SiC(001), with two interfaces", "formula": "Nd30C60O65Si70", "method": "A stack is periodic, with two abrupt interfaces on 3C-SiC(001), and has no native oxide, interlayer, hydrogen or fixed charge. Both of the channel's faces end in Si. The insulator has just enough extra anions to take the electrons of the faces' cut bonds. The insulator was melted and quenched between the faces by the learned potential PET-MAD, with every mass set to 25 u, under restraints that keep the channel whole, its back bonds free of anions, the anions apart and the film unpolarised. Then r²SCAN relaxed it for up to about eight steps at one k-point, with the channel's inner planes held, and lined up the two sides by the potentials at their atoms. The insulator's edges are medians over 6 cells of the glass alone, which PET-MAD quenched and r²SCAN relaxed. They are from PBE0 with 1/ε∞ of exact exchange, in one snapshot of PET-MAD's zero-point and 300 K vibrations. The channel's edges are HSE06's at r²SCAN's lattice, with the valence edge raised as spin–orbit coupling raises r²SCAN's. The code is our DFT code, but for the channel's lattice and spin–orbit shift and the glass's ε∞, which are VASP's.", "check_against_measurements": {"summary": "This method failed its check, against internal photoemission from one group on 12 channels and photoemission from seven groups on silicon. Between channels, a change in the insulator's conduction edge over the channel's valence edge was 0.68 eV off (root mean square), where 0.5 was allowed and predicting no change gives 0.70. A change of insulator was 0.69 eV off for electrons, against 0.64, and 0.87 for holes, against 0.92. Without silica, both were about twice as far off as predicting no change. Against internal photoemission, the conduction edges of insulators other than silica lay 0.5 eV too low on silicon, on average, and 0.5 eV too high on germanium. Barriers for holes were 0.7 eV too high on average, and Al₂O₃'s and HfO₂'s on silicon 0.9 to 2.3 eV too high. Nine of the alloy channels weren't compared, SiGe among them. The channel's gap, which the barrier for electrons subtracts, is unchecked, as are the density, the permittivity and the bonds.", "properties": {}}, "known_limit": "Where our DFT code holds a lanthanide's 4f shell in the core, it uses pslibrary's PAW files with an added f projector. That projector was set by agreement with VASP, so a repeat in VASP isn't wholly independent.", "caveats": ["The potential feels no long-range field, and it sets where the ions near the interface end up, and so the interface's dipole. Melting eight pairs again in r²SCAN moved their mean barriers by up to 0.7 eV, and the standard errors leave that out.", "A stack has a gap if r²SCAN gives it over 0.3 eV at its one k-point. The others are averaged in, and the mean is unsound if they are the majority.", "The learned potential treated Nd as La. DFT has Nd with its 4f shell in the core, so the edges leave out any 4f levels.", "By our own rule, a cell is partly crystallised if its cations' strongest Bragg peak is over half a perfect crystal's. Glassy ones have 0.15 to 0.4 of it, and some lie between.", "The hybrid's gaps of these glasses can miss those of real films by about 2 eV either way. Silica's is 9.9 eV against a measured 8.9 (Afanas'ev and Stesmans, 2000)."], "caution": "Some of these results are doubtful; see the notes after them.", "this_stack": {"electron_barrier_ev": 2.568, "hole_barrier_ev": 0.164, "r2scan_gap_at_one_k_point_ev": 1.827}, "mean_of_all_stacks": {"electron_barrier_ev": 2.502, "hole_barrier_ev": 0.229, "percent_with_a_gap": 100.0}, "partly_crystallised": true, "strongest_bragg_peak_of_the_cations": 0.58, "mean_atom_of_the_channel_faces": {"bonds_to_insulator_anions": 2.0, "bonds_to_insulator_cations": 0.0, "bonds_along_the_face": 0.0, "share_with_under_four_bonds": 0.0}, "largest_force_left_ev_angstrom": 0.078, "quench_ps": 13.8, "structure_from_learned_potential": {"lattice_angstrom": [[8.708, 4.354, 0.0], [-4.354, 8.708, 0.0], [0.0, 0.0, 32.124]], "sites_fractional": [["Si", 0.9716, 0.9928, 0.4103], ["Si", 0.3342, 0.1096, 0.411], ["Si", 0.1957, 0.3996, 0.4044], ["Si", 0.4805, 0.4925, 0.4022], ["Si", 0.4112, 0.8043, 0.4019], ["Si", 0.686, 0.8951, 0.4015], ["Si", 0.6195, 0.2056, 0.402], ["Si", 0.9031, 0.3016, 0.4048], ["Si", 0.7645, 0.5923, 0.414], ["Si", 0.1259, 0.7099, 0.4109], ["C", 0.2544, 0.2468, 0.3748], ["C", 0.3549, 0.9577, 0.3733], ["C", 0.448, 0.6487, 0.3706], ["C", 0.5492, 0.349, 0.3705], ["C", 0.6526, 0.0505, 0.3701], ["C", 0.7434, 0.7405, 0.374], ["C", 0.8463, 0.4557, 0.3759], ["C", 0.9494, 0.1468, 0.3741], ["C", 0.0497, 0.8507, 0.3768], ["C", 0.1493, 0.5547, 0.3742], ["Si", 0.102, 0.1964, 0.3398], ["Si", 0.1991, 0.9038, 0.3402], ["Si", 0.2968, 0.6004, 0.3377], ["Si", 0.3991, 0.2979, 0.3377], ["Si", 0.5005, 0.0023, 0.3372], ["Si", 0.5992, 0.6969, 0.3375], ["Si", 0.7009, 0.4026, 0.3383], ["Si", 0.8029, 0.0996, 0.3375], ["Si", 0.9, 0.7957, 0.3404], ["Si", 0.9974, 0.5044, 0.3401], ["C", 0.15, 0.05, 0.305], ["C", 0.45, 0.15, 0.305], ["C", 0.35, 0.45, 0.305], ["C", 0.65, 0.55, 0.305], ["C", 0.55, 0.85, 0.305], ["C", 0.85, 0.95, 0.305], ["C", 0.75, 0.25, 0.305], ["C", 0.05, 0.35, 0.305], ["C", 0.95, 0.65, 0.305], ["C", 0.25, 0.75, 0.305], ["Si", 0.0, 0.0, 0.2711], ["Si", 0.3, 0.1, 0.2711], ["Si", 0.2, 0.4, 0.2711], ["Si", 0.5, 0.5, 0.2711], ["Si", 0.4, 0.8, 0.2711], ["Si", 0.7, 0.9, 0.2711], ["Si", 0.6, 0.2, 0.2711], ["Si", 0.9, 0.3, 0.2711], ["Si", 0.8, 0.6, 0.2711], ["Si", 0.1, 0.7, 0.2711], ["C", 0.25, 0.25, 0.2372], ["C", 0.35, 0.95, 0.2372], ["C", 0.45, 0.65, 0.2372], ["C", 0.55, 0.35, 0.2372], ["C", 0.65, 0.05, 0.2372], ["C", 0.75, 0.75, 0.2372], ["C", 0.85, 0.45, 0.2372], ["C", 0.95, 0.15, 0.2372], ["C", 0.05, 0.85, 0.2372], ["C", 0.15, 0.55, 0.2372], ["Si", 0.1, 0.2, 0.2033], ["Si", 0.2, 0.9, 0.2033], ["Si", 0.3, 0.6, 0.2033], ["Si", 0.4, 0.3, 0.2033], ["Si", 0.5, 1.0, 0.2033], ["Si", 0.6, 0.7, 0.2033], ["Si", 0.7, 0.4, 0.2033], ["Si", 0.8, 0.1, 0.2033], ["Si", 0.9, 0.8, 0.2033], ["Si", 1.0, 0.5, 0.2033], ["C", 0.15, 0.05, 0.1694], ["C", 0.45, 0.15, 0.1694], ["C", 0.35, 0.45, 0.1694], ["C", 0.65, 0.55, 0.1694], ["C", 0.55, 0.85, 0.1694], ["C", 0.85, 0.95, 0.1694], ["C", 0.75, 0.25, 0.1694], ["C", 0.05, 0.35, 0.1694], ["C", 0.95, 0.65, 0.1694], ["C", 0.25, 0.75, 0.1694], ["Si", 0.0, 0.0, 0.1355], ["Si", 0.3, 0.1, 0.1355], ["Si", 0.2, 0.4, 0.1355], ["Si", 0.5, 0.5, 0.1355], ["Si", 0.4, 0.8, 0.1355], ["Si", 0.7, 0.9, 0.1355], ["Si", 0.6, 0.2, 0.1355], ["Si", 0.9, 0.3, 0.1355], ["Si", 0.8, 0.6, 0.1355], ["Si", 0.1, 0.7, 0.1355], ["C", 0.25, 0.25, 0.1017], ["C", 0.35, 0.95, 0.1017], ["C", 0.45, 0.65, 0.1017], ["C", 0.55, 0.35, 0.1017], ["C", 0.65, 0.05, 0.1017], ["C", 0.75, 0.75, 0.1017], ["C", 0.85, 0.45, 0.1017], ["C", 0.95, 0.15, 0.1017], ["C", 0.05, 0.85, 0.1017], ["C", 0.15, 0.55, 0.1017], ["Si", 0.0955, 0.199, 0.0662], ["Si", 0.1987, 0.9007, 0.0686], ["Si", 0.3029, 0.5987, 0.068], ["Si", 0.4036, 0.3027, 0.0665], ["Si", 0.4999, 0.0024, 0.0692], ["Si", 0.5973, 0.7017, 0.0693], ["Si", 0.6964, 0.4003, 0.066], ["Si", 0.8031, 0.1022, 0.066], ["Si", 0.9029, 0.7993, 0.0699], ["Si", 0.9998, 0.4965, 0.0683], ["C", 0.1466, 0.0469, 0.0319], ["C", 0.4516, 0.1483, 0.0332], ["C", 0.3568, 0.4534, 0.0304], ["C", 0.6441, 0.5575, 0.0338], ["C", 0.5487, 0.8533, 0.0359], ["C", 0.8574, 0.9442, 0.0344], ["C", 0.7481, 0.2522, 0.0278], ["C", 0.0446, 0.3491, 0.0305], ["C", 0.9533, 0.6505, 0.0366], ["C", 0.2508, 0.7506, 0.0358], ["Si", 0.0068, 0.9677, 0.9974], ["Si", 0.2987, 0.1048, 0.0014], ["Si", 0.2015, 0.3979, 0.0007], ["Si", 0.4991, 0.5361, 0.9937], ["Si", 0.3943, 0.817, 0.0035], ["Si", 0.7053, 0.8878, 0.0052], ["Si", 0.6006, 0.1711, 0.9963], ["Si", 0.8888, 0.3314, 0.9917], ["Si", 0.7977, 0.6165, 0.0061], ["Si", 0.1072, 0.6838, 0.0036], ["Nd", 0.5643, 0.7244, 0.7163], ["O", 0.5178, 0.8066, 0.7857], ["O", 0.4635, 0.3497, 0.8167], ["O", 0.1525, 0.5439, 0.9766], ["Nd", 0.9433, 0.5054, 0.7488], ["O", 0.2062, 0.8593, 0.8363], ["Nd", 0.3101, 0.3216, 0.7501], ["O", 0.7821, 0.6185, 0.6937], ["O", 0.8441, 0.4921, 0.9763], ["Nd", 0.0796, 0.204, 0.6622], ["O", 0.9733, 0.0375, 0.9539], ["O", 0.2921, 0.1209, 0.5412], ["O", 0.8134, 0.6223, 0.4605], ["O", 0.0292, 0.0162, 0.4555], ["O", 0.7784, 0.3389, 0.7374], ["O", 0.6755, 0.3096, 0.879], ["Nd", 0.6911, 0.2697, 0.8083], ["Nd", 0.5575, 0.7036, 0.5776], ["O", 0.6753, 0.9112, 0.6806], ["Nd", 0.2626, 0.6262, 0.5063], ["O", 0.438, 0.6862, 0.9757], ["O", 0.5884, 0.2229, 0.5386], ["O", 0.1581, 0.4861, 0.7924], ["O", 0.9614, 0.0129, 0.7113], ["Nd", 0.3705, 0.3106, 0.5831], ["O", 0.6106, 0.529, 0.4313], ["O", 0.4774, 0.5296, 0.6266], ["O", 0.3665, 0.8193, 0.5448], ["Nd", 0.1048, 0.3055, 0.8458], ["Nd", 0.7569, 0.5248, 0.898], ["O", 0.0514, 0.3466, 0.4305], ["O", 0.8988, 0.3088, 0.535], ["O", 0.4916, 0.1593, 0.431], ["O", 0.9387, 0.7487, 0.7853], ["O", 0.7513, 0.5493, 0.5758], ["O", 0.3392, 0.4496, 0.4303], ["Nd", 0.1602, 0.9157, 0.5836], ["Nd", 0.6889, 0.4271, 0.6515], ["O", 0.667, 0.0202, 0.9771], ["Nd", 0.7243, 0.8272, 0.8263], ["O", 0.5718, 0.2201, 0.6483], ["Nd", 0.1043, 0.1961, 0.5027], ["Nd", 0.4077, 0.5847, 0.8143], ["O", 0.6101, 0.0279, 0.8521], ["O", 0.6066, 0.6215, 0.8517], ["O", 0.8989, 0.2819, 0.9443], ["Nd", 0.7303, 0.1116, 0.7166], ["O", 0.2565, 0.4856, 0.8723], ["Nd", 0.2646, 0.5796, 0.6661], ["Nd", 0.0039, 0.4897, 0.5812], ["O", 0.2518, 0.1448, 0.7077], ["Nd", 0.4743, 0.0235, 0.5098], ["O", 0.2523, 0.2507, 0.9751], ["Nd", 0.142, 0.9793, 0.8993], ["Nd", 0.9057, 0.8247, 0.5009], ["Nd", 0.4061, 0.0238, 0.8129], ["O", 0.96, 0.0032, 0.6228], ["Nd", 0.7716, 0.1121, 0.9088], ["O", 0.5146, 0.1301, 0.7541], ["O", 0.3897, 0.7952, 0.6725], ["O", 0.1952, 0.4178, 0.5343], ["O", 0.4881, 0.5445, 0.5304], ["O", 0.7513, 0.7515, 0.9776], ["O", 0.1883, 0.3938, 0.6214], ["O", 0.2631, 0.0965, 0.6234], ["O", 0.6863, 0.9034, 0.5406], ["O", 0.3439, 0.9584, 0.976], ["Nd", 0.6925, 0.4264, 0.5134], ["O", 0.8798, 0.3104, 0.6264], ["O", 0.5511, 0.478, 0.95], ["O", 0.5545, 0.216, 0.9511], ["O", 0.9763, 0.0876, 0.8633], ["O", 0.7579, 0.254, 0.4303], ["O", 0.0641, 0.6801, 0.4554], ["O", 0.0857, 0.7026, 0.6344], ["Nd", 0.9079, 0.8266, 0.6682], ["O", 0.8043, 0.0537, 0.7847], ["O", 0.5478, 0.8531, 0.4298], ["O", 0.9935, 0.0175, 0.5393], ["O", 0.8169, 0.9372, 0.4295], ["O", 0.19, 0.1633, 0.7947], ["O", 0.2836, 0.1474, 0.8794], ["O", 0.1147, 0.4195, 0.7071], ["O", 0.8797, 0.727, 0.877], ["Nd", 0.4322, 0.3319, 0.8981], ["O", 0.2832, 0.7566, 0.4305], ["O", 0.8953, 0.4337, 0.8302], ["Nd", 0.8067, 0.121, 0.5771], ["Nd", 0.0688, 0.6539, 0.8419], ["O", 0.0663, 0.8182, 0.9758], ["O", 0.067, 0.7102, 0.5425], ["Nd", 0.4212, 0.039, 0.6731], ["Nd", 0.027, 0.9879, 0.7801], ["O", 0.2764, 0.0821, 0.4561], ["O", 0.4202, 0.5416, 0.735]]}, "structure_after_r2scan": {"lattice_angstrom": [[8.708, 4.354, 0.0], [-4.354, 8.708, 0.0], [0.0, 0.0, 32.124]], "sites_fractional": [["Si", 0.9721, 0.9925, 0.411], ["Si", 0.3346, 0.1055, 0.4117], ["Si", 0.1965, 0.3986, 0.405], ["Si", 0.4817, 0.4924, 0.4028], ["Si", 0.4115, 0.8033, 0.4023], ["Si", 0.6869, 0.8945, 0.4023], ["Si", 0.6184, 0.2051, 0.4027], ["Si", 0.9036, 0.3006, 0.4053], ["Si", 0.7661, 0.5919, 0.4151], ["Si", 0.1242, 0.7105, 0.4112], ["C", 0.2547, 0.2453, 0.3752], ["C", 0.3557, 0.9561, 0.3732], ["C", 0.4487, 0.6482, 0.3707], ["C", 0.5493, 0.3485, 0.3708], ["C", 0.6529, 0.0503, 0.3706], ["C", 0.7439, 0.7403, 0.3743], ["C", 0.8469, 0.4551, 0.3762], ["C", 0.949, 0.1461, 0.3742], ["C", 0.0501, 0.8512, 0.3768], ["C", 0.1489, 0.5542, 0.3746], ["Si", 0.1019, 0.196, 0.3403], ["Si", 0.1995, 0.9036, 0.3404], ["Si", 0.2969, 0.6004, 0.3382], ["Si", 0.3993, 0.2974, 0.3383], ["Si", 0.5009, 0.0022, 0.3376], ["Si", 0.5997, 0.6965, 0.3379], ["Si", 0.701, 0.4026, 0.3389], ["Si", 0.8028, 0.0993, 0.3379], ["Si", 0.8999, 0.7959, 0.3409], ["Si", 0.9974, 0.5041, 0.3406], ["C", 0.15, 0.05, 0.305], ["C", 0.45, 0.15, 0.305], ["C", 0.35, 0.45, 0.305], ["C", 0.65, 0.55, 0.305], ["C", 0.55, 0.85, 0.305], ["C", 0.85, 0.95, 0.305], ["C", 0.75, 0.25, 0.305], ["C", 0.05, 0.35, 0.305], ["C", 0.95, 0.65, 0.305], ["C", 0.25, 0.75, 0.305], ["Si", 0.0, 0.0, 0.2711], ["Si", 0.3, 0.1, 0.2711], ["Si", 0.2, 0.4, 0.2711], ["Si", 0.5, 0.5, 0.2711], ["Si", 0.4, 0.8, 0.2711], ["Si", 0.7, 0.9, 0.2711], ["Si", 0.6, 0.2, 0.2711], ["Si", 0.9, 0.3, 0.2711], ["Si", 0.8, 0.6, 0.2711], ["Si", 0.1, 0.7, 0.2711], ["C", 0.25, 0.25, 0.2372], ["C", 0.35, 0.95, 0.2372], ["C", 0.45, 0.65, 0.2372], ["C", 0.55, 0.35, 0.2372], ["C", 0.65, 0.05, 0.2372], ["C", 0.75, 0.75, 0.2372], ["C", 0.85, 0.45, 0.2372], ["C", 0.95, 0.15, 0.2372], ["C", 0.05, 0.85, 0.2372], ["C", 0.15, 0.55, 0.2372], ["Si", 0.1, 0.2, 0.2033], ["Si", 0.2, 0.9, 0.2033], ["Si", 0.3, 0.6, 0.2033], ["Si", 0.4, 0.3, 0.2033], ["Si", 0.5, 1.0, 0.2033], ["Si", 0.6, 0.7, 0.2033], ["Si", 0.7, 0.4, 0.2033], ["Si", 0.8, 0.1, 0.2033], ["Si", 0.9, 0.8, 0.2033], ["Si", 1.0, 0.5, 0.2033], ["C", 0.15, 0.05, 0.1694], ["C", 0.45, 0.15, 0.1694], ["C", 0.35, 0.45, 0.1694], ["C", 0.65, 0.55, 0.1694], ["C", 0.55, 0.85, 0.1694], ["C", 0.85, 0.95, 0.1694], ["C", 0.75, 0.25, 0.1694], ["C", 0.05, 0.35, 0.1694], ["C", 0.95, 0.65, 0.1694], ["C", 0.25, 0.75, 0.1694], ["Si", 0.0, 0.0, 0.1355], ["Si", 0.3, 0.1, 0.1355], ["Si", 0.2, 0.4, 0.1355], ["Si", 0.5, 0.5, 0.1355], ["Si", 0.4, 0.8, 0.1355], ["Si", 0.7, 0.9, 0.1355], ["Si", 0.6, 0.2, 0.1355], ["Si", 0.9, 0.3, 0.1355], ["Si", 0.8, 0.6, 0.1355], ["Si", 0.1, 0.7, 0.1355], ["C", 0.25, 0.25, 0.1017], ["C", 0.35, 0.95, 0.1017], ["C", 0.45, 0.65, 0.1017], ["C", 0.55, 0.35, 0.1017], ["C", 0.65, 0.05, 0.1017], ["C", 0.75, 0.75, 0.1017], ["C", 0.85, 0.45, 0.1017], ["C", 0.95, 0.15, 0.1017], ["C", 0.05, 0.85, 0.1017], ["C", 0.15, 0.55, 0.1017], ["Si", 0.0953, 0.1988, 0.0658], ["Si", 0.1977, 0.9011, 0.0679], ["Si", 0.3031, 0.5989, 0.0676], ["Si", 0.4039, 0.3025, 0.0659], ["Si", 0.5004, 0.0032, 0.0683], ["Si", 0.5971, 0.7018, 0.0686], ["Si", 0.696, 0.4004, 0.0655], ["Si", 0.8028, 0.1022, 0.0653], ["Si", 0.9028, 0.7997, 0.069], ["Si", 0.9994, 0.4973, 0.0681], ["C", 0.1449, 0.047, 0.0313], ["C", 0.4527, 0.1493, 0.0324], ["C", 0.356, 0.4535, 0.0308], ["C", 0.6436, 0.5572, 0.0335], ["C", 0.5491, 0.854, 0.0356], ["C", 0.8575, 0.9446, 0.0336], ["C", 0.7473, 0.2527, 0.0282], ["C", 0.0445, 0.3505, 0.0316], ["C", 0.952, 0.6496, 0.0364], ["C", 0.2506, 0.7506, 0.0361], ["Si", 0.0059, 0.9661, 0.9948], ["Si", 0.2984, 0.1046, 0.0012], ["Si", 0.2009, 0.3974, 0.0011], ["Si", 0.4971, 0.5352, 0.9931], ["Si", 0.3935, 0.8174, 0.0032], ["Si", 0.7054, 0.8891, 0.004], ["Si", 0.6015, 0.1734, 0.9942], ["Si", 0.8901, 0.3313, 0.9931], ["Si", 0.7968, 0.6143, 0.005], ["Si", 0.1072, 0.6833, 0.0037], ["Nd", 0.5782, 0.7249, 0.7125], ["O", 0.5142, 0.8122, 0.7817], ["O", 0.4714, 0.3563, 0.8148], ["O", 0.152, 0.5427, 0.9774], ["Nd", 0.9699, 0.5065, 0.7388], ["O", 0.2014, 0.8853, 0.8335], ["Nd", 0.3292, 0.3224, 0.7465], ["O", 0.7852, 0.6084, 0.688], ["O", 0.8423, 0.4891, 0.9754], ["Nd", 0.1096, 0.2016, 0.6583], ["O", 0.9702, 0.0247, 0.95], ["O", 0.3074, 0.1484, 0.5374], ["O", 0.8148, 0.6193, 0.4618], ["O", 0.027, 0.02, 0.4562], ["O", 0.8206, 0.3352, 0.7507], ["O", 0.6926, 0.3259, 0.8771], ["Nd", 0.6916, 0.2533, 0.8078], ["Nd", 0.5565, 0.7029, 0.5755], ["O", 0.6981, 0.9161, 0.6877], ["Nd", 0.2583, 0.6418, 0.5046], ["O", 0.4364, 0.6861, 0.9761], ["O", 0.602, 0.2263, 0.5404], ["O", 0.1616, 0.4872, 0.7864], ["O", 0.9824, 0.045, 0.7113], ["Nd", 0.3778, 0.35, 0.5691], ["O", 0.6119, 0.5288, 0.4317], ["O", 0.4882, 0.5162, 0.6198], ["O", 0.3707, 0.8233, 0.5427], ["Nd", 0.132, 0.3272, 0.8417], ["Nd", 0.7788, 0.5478, 0.8917], ["O", 0.0526, 0.3436, 0.4307], ["O", 0.9072, 0.3063, 0.5312], ["O", 0.4908, 0.1587, 0.4318], ["O", 0.9744, 0.7514, 0.7687], ["O", 0.7555, 0.5472, 0.5719], ["O", 0.3398, 0.4498, 0.4302], ["Nd", 0.1531, 0.8976, 0.5891], ["Nd", 0.7035, 0.4315, 0.642], ["O", 0.6692, 0.0219, 0.9761], ["Nd", 0.716, 0.8486, 0.8224], ["O", 0.6221, 0.2113, 0.6553], ["Nd", 0.1111, 0.1888, 0.5025], ["Nd", 0.422, 0.588, 0.8107], ["O", 0.6133, 0.0417, 0.8514], ["O", 0.6181, 0.6278, 0.8474], ["O", 0.9123, 0.2711, 0.9483], ["Nd", 0.747, 0.1272, 0.7161], ["O", 0.2829, 0.5065, 0.8659], ["Nd", 0.2855, 0.5739, 0.6618], ["Nd", 0.0125, 0.4773, 0.5753], ["O", 0.2953, 0.1526, 0.7006], ["Nd", 0.4782, 0.0279, 0.5125], ["O", 0.2505, 0.2507, 0.9764], ["Nd", 0.1362, 0.0035, 0.8936], ["Nd", 0.9075, 0.8289, 0.5031], ["Nd", 0.4038, 0.0345, 0.8116], ["O", 0.9634, 0.9982, 0.6247], ["Nd", 0.7791, 0.1296, 0.908], ["O", 0.5351, 0.1479, 0.7583], ["O", 0.4357, 0.7889, 0.6593], ["O", 0.1927, 0.427, 0.5264], ["O", 0.4814, 0.5388, 0.5287], ["O", 0.7511, 0.7508, 0.9773], ["O", 0.2009, 0.4027, 0.6145], ["O", 0.273, 0.0742, 0.6198], ["O", 0.6924, 0.8991, 0.5403], ["O", 0.3441, 0.9585, 0.9763], ["Nd", 0.7012, 0.4254, 0.5129], ["O", 0.9008, 0.3115, 0.6212], ["O", 0.5443, 0.4767, 0.9496], ["O", 0.5616, 0.2181, 0.9484], ["O", 0.9781, 0.1215, 0.8596], ["O", 0.7576, 0.2544, 0.4306], ["O", 0.0617, 0.6883, 0.456], ["O", 0.1099, 0.7262, 0.6417], ["Nd", 0.9257, 0.8402, 0.6769], ["O", 0.8055, 0.0396, 0.7842], ["O", 0.5479, 0.8528, 0.43], ["O", 0.0023, 0.0143, 0.5403], ["O", 0.8184, 0.9341, 0.4303], ["O", 0.2069, 0.1681, 0.7902], ["O", 0.293, 0.1657, 0.8774], ["O", 0.1396, 0.4131, 0.7], ["O", 0.8868, 0.7637, 0.8667], ["Nd", 0.4535, 0.3444, 0.893], ["O", 0.2834, 0.7536, 0.4306], ["O", 0.9448, 0.4743, 0.8488], ["Nd", 0.8241, 0.1242, 0.5769], ["Nd", 0.0707, 0.6714, 0.8315], ["O", 0.067, 0.8156, 0.9759], ["O", 0.0669, 0.7074, 0.5433], ["Nd", 0.4478, 0.0392, 0.6637], ["Nd", 0.0323, 0.0029, 0.7804], ["O", 0.2773, 0.0692, 0.4562], ["O", 0.4235, 0.5446, 0.7274]]}, "definitions": "The barrier for holes is the channel's valence edge less the insulator's, and that for electrons is the insulator's conduction edge less the channel's. By our own rule, the glass's valence edge passes over one filled level for every 20 anions, which in oxides usually puts it 0.2 to 0.7 eV under the highest, and with nitrogen can put it further. Its conduction edge passes over up to as many empty levels that are spread over fewer than ten atoms.", "notes_on_the_results": {"caveats": ["Half or more of this design's stacks partly crystallised, so its mean barriers aren't those of a wholly amorphous insulator."]}, "run_times": ["r²SCAN and HSE06 on the channel's crystal in our DFT code (8 atoms): 9 s on 16 vCPUs (AMD EPYC).", "melt, quench and vibrations of the glass with PET-MAD, 6 runs (95 atoms): 1,860 to 2,078 s each on 4 vCPUs (AMD EPYC).", "r²SCAN relaxation of the glass in our DFT code, 6 runs (95 atoms): 143 to 691 s each on 16 vCPUs (AMD EPYC, Intel Xeon).", "levels of the glass in our DFT code, once with HSE06 and twice with dielectric-dependent PBE0, 6 runs (95 atoms): 255 to 420 s each on 16 vCPUs (AMD EPYC, Intel Xeon).", "melt and quench of the insulator on the channel with PET-MAD, 10 runs (225 atoms): 916 to 1,256 s each on 16 vCPUs (AMD EPYC).", "r²SCAN relaxation of the stack in our DFT code, 10 runs (225 atoms): 116 to 442 s each on 16 vCPUs (AMD EPYC, Intel Xeon)."]}